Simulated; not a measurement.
{"series": "The intrinsic stacking fault on (1 1 1) in fcc Cu(1−x)Ni(x)", "what_changes": "the composition", "about": "These values are gathered from the members' own records, and the series may have further members that aren't given here. A pair of members is compared in the methods that have both. The methods disagree on it if two put it in opposite orders, each by more than any stated margin, and it's otherwise too close to tell if one is within that margin. Signs are counted likewise. A percentage is null where the mean size is within the margin. Agreement between methods doesn't show that they're right.", "quantities": [{"quantity": "the fault's energy, in mJ/m²", "methods_and_checks": ["r²SCAN relaxed a member in the DFT code, with plane waves and PAW, and any other functional is a single point on that structure, scaled to its own volume but for HSE06 and TASK. The changes from the pure host missed their check against six measured alloys, of Cu, Ag, Ni and Ge. All fell, as measured, but five fell too far, and the median error was 91% (19 mJ/m²). In Cu that can take the energy below zero, where the measured ones stay positive. The one semiconductor was GeSi, whose measured change is within its own error. Real alloys needn't be random."], "members": [{"member": "x = 0", "r2SCAN": 48.1, "PBEsol": 46.1, "RPBE": 36.2}, {"member": "x = 0.083", "note": "Its 3 quasirandom cells span 1.2 mJ/m².", "r2SCAN": 65.4, "PBEsol": 62.1, "RPBE": 52.7}, {"member": "x = 0.167", "note": "Its 3 quasirandom cells span 0.7 mJ/m².", "r2SCAN": 72.0, "PBEsol": 69.6, "RPBE": 56.6}, {"member": "x = 0.25", "note": "Its 3 quasirandom cells span 3.1 mJ/m². For 17 of the structures r²SCAN's search found a state with moments on most atoms of an element, of up to 0.4 μB, and up to 0.2 meV an atom lower. The host isn't a magnet, so that was taken as the functional's error, and the state without spin is given.", "r2SCAN": 75.8, "PBEsol": 73.7, "RPBE": 60.0}], "agreement": {"margin": 3.0, "all methods": {"on_each_member's_sign": {"agree": 4, "disagree": 0}, "on_each_pair's_order": {"agree": 6, "disagree": 0}}, "PBEsol against r2SCAN": {"on_each_member's_sign": {"agree": 4, "disagree": 0}, "on_each_pair's_order": {"agree": 6, "disagree": 0}, "mean_difference": -2.45, "mean_absolute_difference_as_percent_of_the_mean_size": 3.8, "mean_absolute_difference_in_changes_between_members_as_percent_of_their_mean_size": 4.7}, "RPBE against r2SCAN": {"on_each_member's_sign": {"agree": 4, "disagree": 0}, "on_each_pair's_order": {"agree": 6, "disagree": 0}, "mean_difference": -13.9, "mean_absolute_difference_as_percent_of_the_mean_size": 21.4, "mean_absolute_difference_in_changes_between_members_as_percent_of_their_mean_size": 16.1}}}]}